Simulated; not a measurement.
{"formula": "KSr3(CO3)4", "space_group": "R32", "property": "plasma frequency and Fermi velocity", "method": {"name": "r²SCAN", "program": "The DFT code and BoltzTraP2 26.3.1", "known_error": "In our tests on 28 metals, its plasma frequencies missed the measured ones by 13% in the median and were mostly too high, most of all in the magnets Fe and FeSn, at 1.7 and 2.6 times the measured."}, "notes": ["BoltzTraP2 interpolated the bands from 238 irreducible k-points. The sums over the Fermi surface are at 300 K, without spin–orbit coupling. The plasma frequency is Drude's, unscreened. All electrons are taken to have one mean free path λ, which isn't calculated. Correlations that make electrons heavier are left out.", "These are the figures of the magnetic order that is given, and can change much with that order.", "The remaining notes are on the crystal's structure and ground state.", "Without a U, r²SCAN can turn an insulating oxide or halide with moments into a metal.", "r²SCAN can give a metal moments that are too large, or that the real one lacks, and can choose the wrong order."], "caution": "The crystal's structure or ground state is in some doubt; see the notes after the results.", "values": {"plasma_frequency_eV": 0.61, "rms_fermi_velocity_1e5_m_per_s": 0.56, "resistivity_times_mean_free_path_1e-16_ohm_m2": 76.3, "lowest_plasma_frequency_eV": 0.47, "highest_plasma_frequency_eV": 0.68, "resistivity_times_mean_free_path_along_best_axis_1e-16_ohm_m2": 65.6, "resistivity_times_mean_free_path_along_worst_axis_1e-16_ohm_m2": 113, "spin_polarisation_of_current_percent": -99}, "structure": {"cell": {"a": 10.604, "c": 9.478}, "sites": [["K", "3a", 0, 0, 0], ["Sr", "9d", 0.5259, 0, 0], ["C", "3b", 0, 0, 0.5], ["C", "9e", 0.4762, 0, 0.5], ["O", "9e", 0.5976, 0, 0.5], ["O", "9e", 0.8786, 0, 0.5], ["O", "18f", 0.0238, 0.2138, 0.816]], "relaxed_in": "r²SCAN", "starting_structure": "a calculated one from the Alexandria database"}, "ground_state": {"method": "r²SCAN", "program": "dft", "energy_above_hull_meV_per_atom": 83, "magnetic_order": "ferromagnetic", "kind_of_order_is_decided_in_this_method": false}, "notes_on_the_results": {"notes": ["The plasma frequency is 0.68 eV in the ab plane and 0.47 along c, with a root mean square of 0.61.", "The resistivity times λ is 65.6 × 10⁻¹⁶ Ω m² in the ab plane and 113 along c, with a harmonic mean of 76.3.", "The mean plasma frequency is 0.03 eV for the majority spin and 0.61 eV for the minority spin, which add in squares. In these sums the two spins have 0.00 and 0.70 states per eV and atom. With one relaxation time, the current's spin polarisation is 99%, in favour of the minority spin.", "The remaining notes are on the crystal's structure and ground state.", "The magnetic order is undecided, since a rougher run with opposed spins, which are slight within the atomic spheres, ended near or below parallel spins and wasn't followed up.", "The ground state's Fermi level lies less than 0.1 eV below a gap of about 5.1 eV, with 1 hole between them for every 20 atoms. A functional without exact exchange, or a high symmetry, can spread out a carrier that the real crystal traps."]}, "run_times": {"this_property": ["r²SCAN single point with band energies, 5 runs (20 atoms, 7×7×7 k-mesh, spin-polarised): from 35 s (bands at 40 k-points) to 2.4 min (bands at 320 k-points) on 16 vCPUs (Intel Xeon), summing to 6.7 min.", "BoltzTraP2, band interpolation and Boltzmann transport, 3 runs (20 atoms, 8 bands): from 2 s (40 irreducible k-points) to 3 s (238 irreducible k-points) on 4 vCPUs (AMD EPYC), summing to 8 s.", "Together these used 1.8 vCPU-hours."]}}